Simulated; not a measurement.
{"formula": "Sn2Ta2O7", "space_group": "Fd-3m", "property": "relaxed structure and ground state", "method": {"name": "r²SCANh", "program": "dft", "in_general": "The crystal is relaxed with density functional theory in a plane-wave PAW code, using r²SCANh, a hybrid of r²SCAN with a tenth of exact exchange, with spin. DFT starts from a learned potential's guess (PET-MAD or PET-OMat) where that lies near the starting structure, and from the starting structure too where the guess goes far. A few collinear magnetic orders are tried wherever a moment survives, and the relaxation keeps the starting symmetry unless such an order lowers it. All this is at 0 K, for perfectly ordered crystals, without zero-point energy, spin–orbit coupling, a Hubbard U or long-range dispersion forces. Here r²SCAN relaxes each crystal first and searches its magnetic orders. r²SCANh then relaxes it again on a coarser k-mesh, and its energy is corrected to the usual mesh by the change that r²SCAN shows between the two. That leaves an error of about 2 meV per atom in an insulator, and up to 20 in a metal. Where both functionals give a crystal no moments and a gap of over 0.15 eV, and r²SCAN shows that the coarser mesh displaces its structure, that is corrected in the same way."}, "structure": {"origin_choice": 2, "cell": {"a": 10.61}, "sites": [["Sn", "16c", 0, 0, 0], ["Ta", "16d", 0.5, 0.5, 0.5], ["O", "8a", 0.125, 0.125, 0.125], ["O", "48f", 0.4379, 0.125, 0.125]], "relaxed_in": "r²SCANh", "starting_structure": "a calculated one from the Materials Project", "before_relaxation": {"space_group": "Fd-3m", "origin_choice": 2, "cell": {"a": 10.729}, "sites": [["Sn", "16c", 0, 0, 0], ["Ta", "16d", 0.5, 0.5, 0.5], ["O", "8a", 0.125, 0.125, 0.125], ["O", "48f", 0.438, 0.125, 0.125]]}}, "values": {"volume_Å3_per_atom": 13.57, "density_g_per_cm3": 7.91, "formation_energy_eV_per_atom": -2.348, "band_gap_eV": 2.25, "least_direct_gap_eV": 2.4, "magnetic_order": "none"}, "notes_on_the_results": {"notes": ["Relaxed Sn₂Ta₂O₇: space group Fd-3m, 22 atoms in the primitive cell, 13.57 Å³ per atom, 7.91 g/cm³", "Neighbours: Sn has 8 O (2 at 2.30 and 6 at 2.74 Å, the nearest two 180° apart). Ta has 6 O at 1.99 Å [TaO₆ octahedron]. O1 has 4 Sn at 2.30 Å. O2 has 2 Ta at 1.99 Å (141° apart) and 2 Sn at 2.74 Å. The shortest Sn–Sn distance is 3.75 Å, Sn–Ta 3.75 Å and Ta–Ta 3.75 Å.", "Formation energy: −2.348 eV per atom, from grey Sn (space group Fd-3m), bcc Ta (space group Im-3m) and O₂ molecules.", "Magnetism: no moments.", "r²SCAN had relaxed the crystal to 13.65 Å³ per atom.", "Band gap (r²SCANh): 2.25 eV, indirect, from L to Γ. The least direct gap is 2.40 eV, at L. On this structure r²SCAN's gap is 1.66 eV, and its least direct gap is 1.81 eV."]}, "run_times": {"this_calculation": ["r²SCAN single point, 4 runs (22 atoms): from 7 s (5×5×5 k-mesh) to 10 s (16 k-points) on 4 vCPUs, summing to 33 s.", "r²SCAN relaxation (22 atoms, 3×3×3 k-mesh, 4 steps): 7 s on 4 vCPUs (AMD EPYC).", "r²SCANh relaxation (22 atoms, 16 k-points, 4 steps): 25 s on 16 vCPUs (AMD EPYC).", "r²SCAN single point with band energies, 2 runs (22 atoms, 3×3×3 k-mesh): 8 s (bands at 21 k-points) and 14 s (bands at 8 k-points) on 4 vCPUs.", "r²SCANh single point with band energies (22 atoms, 3×3×3 k-mesh, bands at 2 k-points): 47 s on 16 vCPUs (Intel Xeon).", "Together these used 23 vCPU-minutes."]}}